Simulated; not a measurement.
{"formula": "Ti4Fe5Zn", "space_group": "P4/mmm", "property": "orbital make-up of the electronic states", "method": {"name": "r²SCAN, with Löwdin's projections of the states", "program": "our DFT code", "known_error": "In our tests on 61 crystals, our DFT code and VASP agreed within 0.05 eV on a centre and 1 point on a share nine times in ten, but another choice of orbitals often changes a share by 10 to 60% of itself, and typically moves a centre by 0.1 eV, or by 0.3 for an early metal's d and 0.7 for a metal's p."}, "notes": ["Our DFT code projects the states on free atoms' orbitals, made orthogonal by Löwdin's method, and our own script averages over energy, so counts and shares are approximate.", "A shell's centre is the mean energy of the middle 80% of its filled states, over all its element's atoms, and its marks are the means around their 10% and 90% points. Its count includes its share of the bonds, so a formally empty shell has one too.", "In our tests against measurement (in arXiv:1505.05245 and arXiv:2007.11150), r²SCAN put the d states of Zn and Cd 1.6 to 3.2 eV too high.", "Energies are from the Fermi level, and states are counted down to −12 eV, or −17 for Ti 3d and Zn 3d. A shell may have gaps between its marks, so its centre is a mean and needn't be a level. Weight in a distant band can pull a mark far out, and the centre too.", "Densities of states are of both spins, and are converged to about 5%, except beside narrow peaks and in dips. Those at the Fermi level are averaged over about 0.1 eV, so beside a steep edge they take in its tail.", "The rest of the states lies in shells that aren't named, such as most elements' outer s, or in no orbital, as between the atoms. Most metals' empty p shells aren't projected on, so their neighbours' counts and shares take in part of that weight.", "The remaining notes are on the crystal's structure and ground state.", "r²SCAN puts the magnetic metals Cr, Fe and Co too low in energy beside many of their compounds, so one that has been made can seem unstable, most of all where that element is among its competing phases.", "r²SCAN can give a metal moments that are too large, or that the real one lacks, and can choose the wrong order."], "structure": {"cell": {"a": 3.03, "c": 14.663}, "sites": [["Ti", "2g", 0, 0, 0.1017], ["Ti", "2g", 0, 0, 0.305], ["Fe", "1c", 0.5, 0.5, 0], ["Fe", "2h", 0.5, 0.5, 0.2044], ["Fe", "2h", 0.5, 0.5, 0.4057], ["Zn", "1b", 0, 0, 0.5]], "relaxed_in": "r²SCAN", "starting_structure": "a calculated one from the Alexandria database"}, "values": {"filled_shells": {"Ti 3d": {"electrons_per_atom": 3.0, "centre_eV": -1.92, "lower_mark_eV": -3.7, "upper_mark_eV": -0.5}, "Fe 3d": {"electrons_per_atom": 6.8, "centre_eV": -2.28, "lower_mark_eV": -3.7, "upper_mark_eV": -0.7}, "Zn 3d": {"electrons_per_atom": 9.9, "centre_eV": -7.5, "lower_mark_eV": -7.8, "upper_mark_eV": -7.1}}, "states_at_the_fermi_level_per_eV_per_atom": 0.51, "mean_states_per_eV_per_atom_in_ranges_from_the_fermi_level": {"−1.5 to 0 eV": 1.1, "−0.3 to 0 eV": 0.73, "0 to 0.3 eV": 0.65, "0 to 1.5 eV": 0.76}, "shares_at_the_fermi_level_percent": {"Fe 3d": 49, "Ti 3d": 28, "the rest": 23}, "states_at_the_fermi_level_per_eV_per_atom_of_its_element": {"Ti 3d": 0.36, "Fe 3d": 0.5, "Zn 3d": 0.012}}, "ground_state": {"method": "r²SCAN", "program": "our DFT code", "energy_above_hull_meV_per_atom": 98, "magnetic_order": "ferrimagnetic"}, "notes_on_the_results": {"notes": ["Within 1.5 eV of the Fermi level the density of states, per eV and atom and averaged over about 0.1 eV, is highest (1.38) at −1.15 eV. Within 1.5 eV of the Fermi level it is lowest (0.50) at +0.05 eV."]}, "run_times": {"this_property": ["Our DFT code, r²SCAN single point with density of states (10 atoms, 432 k-points, 2,420-point k-mesh for the density of states, spin-polarised): 44 s on 16 vCPUs (AMD EPYC)."]}}